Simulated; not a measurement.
{"formula": "Sr2FeO3I", "space_group": "P4/nmm", "property": "relaxed structure and formation energy", "method": {"name": "r²SCAN+U+rVV10 (U = 2.5 eV on Fe)", "program": "dft", "known_error": "On oxides and halides with a U in our tests, it missed measured formation enthalpies by 0.03 eV per atom and volumes by 2% on average. Its competing phases and elements may have used any of our builds. Put on one zero, their energies agreed within 0.13 meV per atom in nine of ten, but about one magnetic run in fifty ended in another state."}, "notes": ["The values with spin–orbit coupling rest on a further run, with no atom moved and the spins started along c. All the others leave it out.", "The hull is built from a list of measured and predicted phases of these elements, in the same method. Most of those were relaxed by a learned potential and then loosely by DFT, which in a few left the potential's cell as it was.", "The energies of the metals with a U, and of O₂, F₂ and Cl₂, each have a shift that is fitted to measured formation enthalpies.", "A label such as Sr1 counts that element's sites, in the structure's order.", "Our list of phases has no other structure of this formula, so none was compared.", "Its gap is called direct or indirect in the zone of the magnetic cell, which is twice as large as the crystal's primitive cell and folds its bands.", "In our tests on oxides, the gap in r²SCAN with a U missed measured ones by 0.5 eV on average, and was about as often too wide as too narrow.", "With spin–orbit coupling a gap in r²SCAN+U+rVV10 is usually too narrow, so it needn't be nearer the real one than the gap without.", "r²SCAN+U+rVV10 can choose the wrong magnetic order, or give one to a crystal that really has none."], "caution": "Some of these results are doubtful; see the notes after them.", "structure": {"origin_choice": 2, "cell": {"a": 3.956, "c": 16.45}, "sites": [["Sr", "2c", 0.25, 0.25, 0.0833], ["Sr", "2c", 0.25, 0.25, 0.2961], ["Fe", "2c", 0.25, 0.25, 0.8208], ["O", "2c", 0.25, 0.25, 0.9357], ["O", "4f", 0.75, 0.25, 0.1986], ["I", "2c", 0.25, 0.25, 0.5973]], "relaxed_in": "r²SCAN+U+rVV10 (U = 2.5 eV on Fe)", "before_relaxation": {"source": "a calculated one from the Open Quantum Materials Database", "space_group": "P4/nmm", "origin_choice": 2, "cell": {"a": 3.985, "c": 15.965}, "sites": [["Sr", "2c", 0.25, 0.25, 0.0862], ["Sr", "2c", 0.25, 0.25, 0.305], ["Fe", "2c", 0.25, 0.25, 0.8146], ["O", "2c", 0.25, 0.25, 0.9333], ["O", "4f", 0.75, 0.25, 0.2052], ["I", "2c", 0.25, 0.25, 0.5885]]}}, "values": {"formation_energy_eV_per_atom": -2.455, "energy_above_hull_meV_per_atom": 0, "band_gap_eV": 2.58, "gap_is_direct": false, "least_direct_gap_eV": 2.59, "density_g_per_cm3": 5.24, "volume_Å3_per_atom": 18.39, "magnetic_order": "antiferromagnetic", "kind_of_order_is_decided_in_this_method": true, "net_moment_μB_per_formula_unit": 0.0, "formation_energy_with_spin_orbit_eV_per_atom": -2.45, "band_gap_with_spin_orbit_eV": 2.25, "dimensions_of_bonding": 2, "is_polar": false, "nearest_neighbours_Å": {"Fe–O": 1.89, "Sr–O": 2.43, "Sr–I": 3.3}, "neighbours": {"Sr1": "9 O (1 at 2.43, 4 at 2.74 and 4 at 2.82 Å)", "Sr2": "4 O at 2.55 Å and 4 I at 3.30 Å [SrO₄I₄ square antiprism]", "Fe": "5 O (1 at 1.89 and 4 at 2.00 Å) [FeO₅ square pyramid]", "O1": "1 Fe at 1.89 Å and 5 Sr (1 at 2.43 and 4 at 2.82 Å)", "O2": "2 Fe at 2.00 Å (162° apart) and 4 Sr (2 at 2.55 and 2 at 2.74 Å)", "I": "4 Sr at 3.30 Å"}, "shortest_distances_of_other_pairs_Å": {"Sr–Fe": 3.21, "Sr–Sr": 3.5, "Fe–Fe": 3.96}, "lowest_mixture_of_other_formulas": [{"formula": "Sr3Fe2O6", "space_group": "I4/mmm", "share_of_atoms": 0.589, "formation_energy_eV_per_atom": -2.566, "structure_is_from": "the Materials Project"}, {"formula": "Sr3Fe2O5I2", "space_group": "I4/mmm", "share_of_atoms": 0.214, "formation_energy_eV_per_atom": -2.324, "structure_is_from": "our own calculations"}, {"formula": "Sr4OI6", "space_group": "P6_3mc", "share_of_atoms": 0.196, "formation_energy_eV_per_atom": -2.195, "structure_is_from": "the Materials Project"}], "energy_above_that_mixture_meV_per_atom": -14}, "notes_on_the_results": {"notes": ["DFT reaches this structure both by itself and after a learned potential has taken the relaxation's first steps. No distortion of lower symmetry was looked for, except any that an order of spins or orbitals brings, so the crystal may be unstable against one.", "Through its 9 O, Sr1 shares faces with 5 Sr and 4 Fe, edges with 4 Sr, and corners with 8 Sr and 1 Fe. Through its 4 O and 4 I, Sr2 shares faces with 5 Sr, edges with 4 Fe, and corners with 8 Sr. Through its 5 O, Fe shares faces with 4 Sr, edges with 4 Sr, and corners with 1 Sr and 4 Fe (Fe–O–Fe 162°).", "The strongest bonds, judged by their lengths, form layers, and the shortest contact between those is I–I at 4.25 Å.", "The formation energy is relative to fcc Sr (ferromagnetic in r²SCAN+rVV10, unlike the real metal; the moments lower that metal by about 8 meV per Sr atom), Fe's fitted energy, O₂'s fitted energy and solid I₂.", "Occupations of the d shells' natural orbitals, out of 1 for each spin, with U = 2.5 eV on Fe: Fe, majority 1.00 × 3, 0.99, 0.98 and minority 0.28, 0.25, 0.14 × 2, 0.10.", "Its band edges weren't searched for again with spin–orbit coupling, so its gap with that may be too wide."]}, "run_times": {"relaxation_and_ground_state": ["The learned potential PET-OMat, first guess at the structure, which DFT may not use (14 atoms): 10 s on 4 vCPUs (AMD EPYC).", "r²SCAN+U+rVV10 single point, 6 runs (14 atoms, spin-polarised): from 24 s (32 k-points) to 43 s (72 k-points, light settings) on 4 vCPUs (Intel Xeon), summing to 3.2 min.", "r²SCAN+U+rVV10 single point, 6 runs (spin-polarised): from 7 s to 24 s (both of those: 28 atoms, 50 k-points, light settings) on 16 vCPUs, summing to 95 s.", "r²SCAN+U+rVV10 relaxation, 5 runs (spin-polarised): from 12 s (14 atoms, 32 k-points, 5 steps) to 57 s (28 atoms, 100 k-points, 2 steps) on 16 vCPUs (Intel Xeon), summing to 2.6 min.", "r²SCAN+U+rVV10 single point (14 atoms, 72 k-points, light settings): 46 s on 4 vCPUs (Intel Xeon).", "r²SCAN+U+rVV10 single point with band energies, 3 runs (28 atoms, spin-polarised): from 31 s (16 k-points, bands at 16 k-points) to 43 s (100 k-points, bands at 24 k-points) on 16 vCPUs (Intel Xeon), summing to 1.9 min.", "r²SCAN+U+rVV10+SOC single point with band energies (28 atoms, 16 k-points, bands at 16 k-points): 2.3 min on 16 vCPUs (Intel Xeon).", "Together these used 2.5 vCPU-hours."]}}